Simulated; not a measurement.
{"formula": "La2Cu3Ga4Al", "space_group": "P-4m2", "property": "optical response and colour of a metal", "method": {"name": "r²SCAN", "program": "dft", "known_error": "In our tests on 21 metals, its reflectance near 633 nm missed the measured one by 4 percentage points in the median, but by 19 to 28 in copper, TiN and AuAl₂, and in an earlier test by 38 in VN."}, "notes": ["The spectrum is that of independent particles, without local fields or spin–orbit coupling. The free electrons' damping isn't calculated, but taken as 0.1 eV. The transitions between bands are smeared by 0.1 eV, and their lifetimes, which would smooth peaks and dips, are left out.", "A reflectance is a flat surface's at normal incidence, and the colour is that of its mirror reflection in daylight. They and ε are means over polarisations. The film is free-standing and has that mean ε, and the sunlight is AM1.5G. The sphere is far smaller than the wavelength, and a value for a range is a mean over photon energy. The dip is the lowest clear local minimum from 390 to 750 nm, and its place is only rough.", "r²SCAN puts the filled d bands of Cu too high, so any transitions from them begin too low, in a true metal by some tenths of an eV. r²SCAN misplaces the f levels of La, so the transitions from or to them are unreliable.", "The lowest plasmon is taken as the first energy at which ε₁ rises through zero with an ε₂ under 2, or under 5 if that zero is sharp. The strongest peak of energy loss can lie far higher. Over 8 eV ε₁ often grazes zero, so the plasmon can be many eV wide, and another zero could have counted. Its energy hasn't been tested against measurement."], "structure": {"cell": {"a": 4.23, "c": 10.462}, "sites": [["La", "2g", 0, 0.5, 0.2552], ["Cu", "1a", 0, 0, 0], ["Cu", "2g", 0, 0.5, 0.6259], ["Ga", "1c", 0.5, 0.5, 0.5], ["Ga", "1d", 0, 0, 0.5], ["Ga", "2g", 0, 0.5, 0.8602], ["Al", "1b", 0.5, 0.5, 0]], "relaxed_in": "r²SCAN", "starting_structure": "a calculated one from the Alexandria database"}, "values": {"unscreened_plasma_energy_of_free_electrons_eV": 4.75, "least_unscreened_plasma_energy_over_polarisations_eV": 3.75, "polarisation_of_plasmon_and_onset": "across c", "lowest_plasmon_eV": 13.55, "interband_onset_eV": null, "reflectance_percent": {"450 nm": 51, "550 nm": 53, "633 nm": 54, "650 nm": 54}, "permittivity_at_633_nm": {"ε1": -1.6, "ε2": 19}, "dip_in_reflectance": {"wavelength_nm": 480, "reflectance_percent": 48}, "interband_ε2": {"0.5 eV": 62, "0.75 eV": 34, "1 eV": 25, "1.25 eV": 20, "1.5 eV": 18, "2 eV": 18, "3 eV": 12, "5 eV": 8.9}, "plasmonic_quality_−ε1/ε2_at_633_nm": 0.09, "colour_CIELAB": {"L*": 77, "a*": 1, "b*": 2, "C*": 2}, "sunlight_absorbed_by_an_opaque_piece_percent": 41, "daylight_through_a_10_nm_film_percent": 27, "width_of_hyperbolic_range_eV": 0.0, "absorption_of_a_small_sphere_in_water_um2_per_um3": {"400 to 700 nm": 17, "700 to 1350 nm": 6.6}, "mean_interband_ε2_from_800_to_2500_nm": 28}, "ground_state": {"method": "r²SCAN", "program": "dft", "energy_above_hull_meV_per_atom": 34, "magnetic_order": "none"}, "notes_on_the_results": {"notes": ["The free electrons' plasma energy is 4.75 eV (5.2 across c and 3.8 along c). The plasmon is given for light polarised across c, where the crystal conducts best. That polarisation's ε₁ first rises through zero at 3.79 eV, but with an ε₂ of 10 that is too damped to count as a plasmon. The lowest zero that is sharp, or has little loss, is the plasmon at 13.55 eV.", "For light polarised across c, the ε₂ of the transitions between bands is already over 1 at 0.3 eV, the lowest energy that is looked at, so no onset is given. A clear window, in which it stays under 1 just above the plasmon, is looked for only where the plasmon lies under 5 eV.", "At 633 nm, depending on the polarisation, it reflects 56% across c and 49% along c, a contrast of 8 points by the unrounded values.", "The absorption of a small sphere of it in water has no strong, clear peak between 0.5 and 5 eV, but rises to 60 μm² per μm³ by 5 eV. The sphere's plasmon needs ε₁ near −3.5 and a small ε₂.", "From 2.04 eV to 3.41 eV, ε₁ is negative for one polarisation and positive for another. But to count as hyperbolic it has to be larger in size than ε₂ in both, and no such range is 0.05 eV wide. Within that stretch it comes nearest at 2.73 eV, where ε is −2.5 + 17i across c and 2.0 + 13i along c."]}, "run_times": {"this_property": ["r²SCAN single point with independent-particle optics (10 atoms, 300 k-points, 75-point k-mesh for the optics, 148 bands, k·p interpolation between the k-points): 65 s on 4 vCPUs (AMD EPYC)."]}}